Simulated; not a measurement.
{"formula": "Rb2Ti4O9", "space_group": "C2/m", "property": "refractive index and optical absorption", "method": {"name": "r²SCAN by independent particles, moved to HSE06's gap, without excitons, local fields, phonons or spin–orbit coupling", "program": "dft", "known_error": "In our tests on 54 crystals with direct gaps over 1.2 eV, it missed the refractive index measured below the gap by 3% on average, while Abbe numbers were about a quarter too high, and absorption near the edge was often only half the measured."}, "notes": ["The onsets share the error of HSE06's gap. In our tests on 35 oxides of early transition metals to which it gave over 4 eV, HSE06's gap was always wider than the measured one, mostly an edge of absorption, by 1.0 eV on average.", "Coordinates of k are in the reciprocal axes of the conventional cell.", "The remaining notes are on the crystal's structure and ground state.", "In a wide-gap oxide of Ti, V, Nb, Ta, Mo or W, the gap in r²SCAN is typically 0 to 15% below the measured edge of absorption, by our tests."], "structure": {"cell": {"a": 19.095, "b": 3.794, "c": 12.07, "beta": 106.6}, "sites": [["Rb", "4i", 0.0205, 0, 0.331], ["Rb", "4i", 0.0839, 0, 0.0825], ["Ti", "4i", 0.2537, 0, 0.8342], ["Ti", "4i", 0.2952, 0, 0.6035], ["Ti", "4i", 0.3347, 0, 0.3756], ["Ti", "4i", 0.373, 0, 0.1394], ["O", "4i", 0.1544, 0, 0.8565], ["O", "4i", 0.1942, 0, 0.6414], ["O", "4i", 0.2305, 0, 0.4217], ["O", "4i", 0.2668, 0, 0.2001], ["O", "4i", 0.3145, 0, 0.9735], ["O", "4i", 0.3348, 0, 0.7565], ["O", "4i", 0.3727, 0, 0.5374], ["O", "4i", 0.4094, 0, 0.3172], ["O", "4i", 0.459, 0, 0.1215]], "relaxed_in": "r²SCAN", "starting_structure": "a calculated one from the Materials Cloud three-dimensional crystals database, as copied in the data set Massive Atomic Diversity"}, "values": {"refractive_index_at_long_wavelengths": 2.0, "electronic_permittivity": 4.01, "refractive_index_at_589_nm": 2.06, "refractive_index_at_589_nm_by_polarisation": {"along b": 2.02, "at 33° from a": 2.03, "at 16° from c": 2.12}, "birefringence_at_long_wavelengths": 0.093, "birefringence_at_589_nm": 0.097, "abbe_number": 27, "onset_of_direct_absorption_at_1_per_μm_eV": 4.87, "onset_above_band_gap_eV": 0.08, "onset_of_direct_absorption_at_10_per_μm_eV": 5.16, "direct_absorption_at_589_nm_per_μm": 0, "efficiency_of_an_ideal_solar_cell_0.5_μm_thick_by_direct_absorption_percent": 0.0}, "ground_state": {"method": "r²SCAN", "program": "dft", "energy_above_hull_meV_per_atom": 0, "magnetic_order": "none"}, "notes_on_the_results": {"notes": ["Every transition is moved up by 1.24 eV, which makes the least direct gap 4.87 eV, as in HSE06. The band gap in HSE06 is 4.79 eV, and without phonons nothing is absorbed between the two.", "The transition across r²SCAN's least direct gap, at a point near k = (1, 0, −0.22), is weak: its Kane energy 2|p|²/m is 0.43 eV, as a mean over polarisations. The first transition at that point whose mean Kane energy is 1 eV or more lies 0.72 eV higher.", "Some polarisation reaches 1 per μm at 4.87 eV, and at 5.08 eV all of them do, a spread of 0.21 eV. The first polarisation lies along b and the last nearly perpendicular to the ab plane, 90° apart.", "Up to 12 eV, the mean ε₂, smoothed, has peaks of 5.8 at 6.0 eV, 5.8 at 6.7 eV and 5.2 at 9.2 eV."]}, "run_times": {"this_property": ["HSE06 single point with band energies (30 atoms, 15 k-points, bands at 9 k-points): 57 s on 16 vCPUs (AMD EPYC).", "r²SCAN single point with independent-particle optics, 2 runs (30 atoms, 60 k-points): 26 s (1 k-point for the optics, 92 empty bands) and 7.0 min (130 empty bands) on 16 vCPUs (AMD EPYC).", "Together these used 2.2 vCPU-hours."]}}